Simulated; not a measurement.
{"formula": "Co", "space_group": "Im-3m", "property": "Bader charges", "method": {"name": "r²SCAN, with Bader's analysis of the density", "program": "our DFT code", "known_error": "In our tests on over 100 crystals, our DFT code's and VASP's mean charges of an element differed by 0.01 e in the median, and by about 0.3 e at most, in perchlorates, where our DFT code's match a calculation with all the electrons."}, "notes": ["A Bader charge is not an oxidation state: in a salt it's usually smaller, and in an alloy it also counts how the atoms share the space.", "Our own script averages the atoms' charges, and gives any maximum of the density on a bond between two like atoms of a non-metal or metalloid to those atoms.", "Electrons between the atoms, as in an electride, count as an atom's unless the density has a maximum there.", "The remaining notes are on the crystal's structure and ground state.", "r²SCAN can give a metal moments that are too large, or that the real one lacks, and can choose the wrong order."], "structure": {"cell": {"a": 2.799}, "sites": [["Co", "2a", 0, 0, 0]], "relaxed_in": "r²SCAN", "starting_structure": "a calculated one from the Open Quantum Materials Database"}, "values": {"mean_charges_e": {"Co": 0.0}, "mean_basin_volumes_Å3": {"Co": 11.0}}, "ground_state": {"method": "r²SCAN", "program": "our DFT code", "energy_above_hull_meV_per_atom": 0, "magnetic_order": "ferromagnetic"}, "notes_on_the_results": {"notes": ["The remaining notes are on the crystal's structure and ground state.", "The crystal's relaxation began in space group I4/mmm with 1 atom in the primitive cell, and ended within 0.03 Å of the higher symmetry of space group Im-3m."]}, "run_times": {"this_property": ["Our DFT code, r²SCAN single point with Bader charges (1 atom, 27×27×27 k-mesh, spin-polarised): 14 s on 4 vCPUs (Intel Xeon)."]}}